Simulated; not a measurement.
{"material": "amorphous Dy₀.₉Zr₀.₁O₁.₅₅ on InSb", "family": "amorphous insulators on silicon, germanium and other cubic channels", "design": {"channel": "InSb", "host": "Dy", "guest": "Zr", "share": 0.1, "nitrogen": 0}, "what": "one periodic stack of amorphous Dy₀.₉Zr₀.₁O₁.₅₅ and InSb(001), with two interfaces", "formula": "Dy60In48Zr7O116Sb40", "method": "A stack is periodic, with two abrupt interfaces on InSb(001), and has no native oxide, interlayer, hydrogen or fixed charge. Both of the channel's faces end in In. The insulator has just enough extra anions to take the electrons of the faces' cut bonds. The insulator was melted and quenched between the faces by the learned potential PET-MAD, with every mass set to 25 u, under restraints that keep the channel whole, its back bonds free of anions, the anions apart and the film unpolarised. Then r²SCAN relaxed it for up to about eight steps at one k-point, with the channel's inner planes held, and lined up the two sides by the potentials at their atoms. The insulator's edges are medians over 6 cells of the glass alone, which PET-MAD quenched and r²SCAN relaxed. They are from PBE0 with 1/ε∞ of exact exchange, in one snapshot of PET-MAD's zero-point and 300 K vibrations. The channel's edges are HSE06's at r²SCAN's lattice, with the valence edge raised as spin–orbit coupling raises r²SCAN's. The code is our DFT code, but for the channel's lattice and spin–orbit shift and the glass's ε∞, which are VASP's.", "check_against_measurements": {"summary": "This method failed its check, against internal photoemission from one group on 12 channels and photoemission from seven groups on silicon. Between channels, a change in the insulator's conduction edge over the channel's valence edge was 0.68 eV off (root mean square), where 0.5 was allowed and predicting no change gives 0.70. A change of insulator was 0.69 eV off for electrons, against 0.64, and 0.87 for holes, against 0.92. Without silica, both were about twice as far off as predicting no change. Against internal photoemission, the conduction edges of insulators other than silica lay 0.5 eV too low on silicon, on average, and 0.5 eV too high on germanium. Barriers for holes were 0.7 eV too high on average, and Al₂O₃'s and HfO₂'s on silicon 0.9 to 2.3 eV too high. Nine of the alloy channels weren't compared, SiGe among them. The channel's gap, which the barrier for electrons subtracts, is unchecked, as are the density, the permittivity and the bonds.", "properties": {}}, "known_limit": "Where our DFT code holds a lanthanide's 4f shell in the core, it uses pslibrary's PAW files with an added f projector. That projector was set by agreement with VASP, so a repeat in VASP isn't wholly independent.", "caveats": ["The potential feels no long-range field, and it sets where the ions near the interface end up, and so the interface's dipole. Melting eight pairs again in r²SCAN moved their mean barriers by up to 0.7 eV, and the standard errors leave that out.", "A stack has a gap if r²SCAN gives it over 0.3 eV at its one k-point. The others are averaged in, and the mean is unsound if they are the majority.", "The learned potential treated Dy as Y. DFT has Dy with its 4f shell in the core, so the edges leave out any 4f levels.", "By our own rule, a cell is partly crystallised if its cations' strongest Bragg peak is over half a perfect crystal's. Glassy ones have 0.15 to 0.4 of it, and some lie between.", "The hybrid's gaps of these glasses can miss those of real films by about 2 eV either way. Silica's is 9.9 eV against a measured 8.9 (Afanas'ev and Stesmans, 2000)."], "caution": "Some of these results are doubtful; see the notes after them.", "this_stack": {"electron_barrier_ev": 2.825, "hole_barrier_ev": 2.498, "r2scan_gap_at_one_k_point_ev": 0.831}, "mean_of_all_stacks": {"electron_barrier_ev": 2.886, "hole_barrier_ev": 2.437, "percent_with_a_gap": 100.0}, "partly_crystallised": false, "strongest_bragg_peak_of_the_cations": 0.264, "mean_atom_of_the_channel_faces": {"bonds_to_insulator_anions": 2.188, "bonds_to_insulator_cations": 0.0, "bonds_along_the_face": 0.0, "share_with_under_four_bonds": 0.0}, "largest_force_left_ev_angstrom": 0.094, "quench_ps": 13.8, "structure_from_learned_potential": {"lattice_angstrom": [[13.113, 0.0, 0.0], [0.0, 13.113, 0.0], [0.0, 0.0, 34.175]], "sites_fractional": [["In", 0.9449, 0.9675, 0.4707], ["In", 0.2941, 0.2835, 0.4871], ["In", 0.0345, 0.531, 0.4813], ["In", 0.2552, 0.7382, 0.5023], ["In", 0.5099, 0.032, 0.4794], ["In", 0.729, 0.2295, 0.4981], ["In", 0.4857, 0.5198, 0.4779], ["In", 0.7678, 0.7547, 0.4768], ["Sb", 0.1321, 0.3709, 0.4393], ["Sb", 0.3721, 0.1355, 0.4319], ["Sb", 0.123, 0.866, 0.4386], ["Sb", 0.3614, 0.648, 0.434], ["Sb", 0.6277, 0.3787, 0.4393], ["Sb", 0.8515, 0.1362, 0.4345], ["Sb", 0.6264, 0.8809, 0.4346], ["Sb", 0.8873, 0.623, 0.4302], ["In", 0.9986, 0.2482, 0.3869], ["In", 0.241, 0.9942, 0.3866], ["In", 0.0071, 0.7551, 0.3836], ["In", 0.2488, 0.5013, 0.3866], ["In", 0.5064, 0.2579, 0.3851], ["In", 0.7475, 0.0002, 0.3836], ["In", 0.5023, 0.7558, 0.3851], ["In", 0.7486, 0.4977, 0.3855], ["Sb", 0.125, 0.125, 0.3357], ["Sb", 0.375, 0.375, 0.3357], ["Sb", 0.125, 0.625, 0.3357], ["Sb", 0.375, 0.875, 0.3357], ["Sb", 0.625, 0.125, 0.3357], ["Sb", 0.875, 0.375, 0.3357], ["Sb", 0.625, 0.625, 0.3357], ["Sb", 0.875, 0.875, 0.3357], ["In", 0.0, 0.0, 0.2878], ["In", 0.25, 0.25, 0.2878], ["In", 0.0, 0.5, 0.2878], ["In", 0.25, 0.75, 0.2878], ["In", 0.5, 0.0, 0.2878], ["In", 0.75, 0.25, 0.2878], ["In", 0.5, 0.5, 0.2878], ["In", 0.75, 0.75, 0.2878], ["Sb", 0.125, 0.375, 0.2398], ["Sb", 0.375, 0.125, 0.2398], ["Sb", 0.125, 0.875, 0.2398], ["Sb", 0.375, 0.625, 0.2398], ["Sb", 0.625, 0.375, 0.2398], ["Sb", 0.875, 0.125, 0.2398], ["Sb", 0.625, 0.875, 0.2398], ["Sb", 0.875, 0.625, 0.2398], ["In", 0.0, 0.25, 0.1919], ["In", 0.25, 0.0, 0.1919], ["In", 0.0, 0.75, 0.1919], ["In", 0.25, 0.5, 0.1919], ["In", 0.5, 0.25, 0.1919], ["In", 0.75, 0.0, 0.1919], ["In", 0.5, 0.75, 0.1919], ["In", 0.75, 0.5, 0.1919], ["Sb", 0.125, 0.125, 0.1439], ["Sb", 0.375, 0.375, 0.1439], ["Sb", 0.125, 0.625, 0.1439], ["Sb", 0.375, 0.875, 0.1439], ["Sb", 0.625, 0.125, 0.1439], ["Sb", 0.875, 0.375, 0.1439], ["Sb", 0.625, 0.625, 0.1439], ["Sb", 0.875, 0.875, 0.1439], ["In", 0.0022, 0.9977, 0.0943], ["In", 0.2642, 0.2355, 0.0973], ["In", 0.9953, 0.5072, 0.0953], ["In", 0.2473, 0.7462, 0.0945], ["In", 0.5032, 0.9988, 0.0982], ["In", 0.7483, 0.2501, 0.094], ["In", 0.4983, 0.4972, 0.0938], ["In", 0.7587, 0.7402, 0.0958], ["Sb", 0.116, 0.3549, 0.0579], ["Sb", 0.3859, 0.1131, 0.0461], ["Sb", 0.1189, 0.8679, 0.0423], ["Sb", 0.3454, 0.5952, 0.0489], ["Sb", 0.6306, 0.3759, 0.0402], ["Sb", 0.8595, 0.1063, 0.0479], ["Sb", 0.6251, 0.8658, 0.0534], ["Sb", 0.8831, 0.6317, 0.0391], ["In", 0.979, 0.2531, 0.0094], ["In", 0.2756, 0.9629, 0.9997], ["In", 0.9767, 0.7839, 0.9842], ["In", 0.2243, 0.4442, 0.9986], ["In", 0.5417, 0.2085, 0.9972], ["In", 0.7446, 0.9664, 0.9965], ["In", 0.4753, 0.7427, 0.0198], ["In", 0.788, 0.4774, 0.9932], ["Dy", 0.2314, 0.1956, 0.5917], ["Dy", 0.7411, 0.2807, 0.5998], ["O", 0.3883, 0.5135, 0.8515], ["O", 0.5162, 0.2351, 0.6834], ["O", 0.1264, 0.2092, 0.7232], ["O", 0.2121, 0.0299, 0.5766], ["O", 0.9505, 0.8804, 0.8908], ["Dy", 0.8224, 0.0418, 0.648], ["Zr", 0.5902, 0.2621, 0.7966], ["O", 0.1695, 0.7184, 0.7799], ["Dy", 0.9626, 0.9477, 0.8292], ["Dy", 0.6549, 0.968, 0.5536], ["O", 0.5402, 0.4058, 0.7724], ["O", 0.9933, 0.8943, 0.7672], ["O", 0.1366, 0.1416, 0.6451], ["Zr", 0.302, 0.72, 0.6236], ["O", 0.4521, 0.2441, 0.8242], ["Dy", 0.7873, 0.9035, 0.9025], ["Dy", 0.6235, 0.6638, 0.921], ["O", 0.4187, 0.3164, 0.8953], ["Dy", 0.0056, 0.2383, 0.6707], ["O", 0.0169, 0.7012, 0.9321], ["O", 0.2356, 0.4248, 0.8924], ["Dy", 0.088, 0.6481, 0.5681], ["O", 0.9978, 0.0796, 0.8695], ["O", 0.1463, 0.6206, 0.5069], ["Dy", 0.471, 0.7552, 0.7674], ["Dy", 0.9947, 0.7188, 0.6621], ["Dy", 0.342, 0.5214, 0.5598], ["O", 0.7481, 0.7376, 0.8863], ["O", 0.2872, 0.8777, 0.6271], ["O", 0.9128, 0.7208, 0.8318], ["O", 0.3741, 0.8375, 0.9864], ["O", 0.2394, 0.1592, 0.882], ["Dy", 0.7561, 0.4761, 0.79], ["Dy", 0.0031, 0.3505, 0.9185], ["O", 0.3748, 0.6156, 0.7633], ["Dy", 0.896, 0.8478, 0.5712], ["Dy", 0.0135, 0.3978, 0.5846], ["Dy", 0.8699, 0.1948, 0.85], ["Zr", 0.3799, 0.7525, 0.9329], ["Dy", 0.4644, 0.3549, 0.6385], ["O", 0.5736, 0.0271, 0.8766], ["O", 0.901, 0.3182, 0.712], ["Dy", 0.4918, 0.633, 0.6684], ["O", 0.3597, 0.0981, 0.6288], ["O", 0.6864, 0.1164, 0.6617], ["O", 0.9049, 0.5451, 0.7766], ["Dy", 0.8926, 0.6309, 0.8851], ["Dy", 0.3177, 0.226, 0.9349], ["Dy", 0.1339, 0.9715, 0.6394], ["O", 0.0556, 0.806, 0.5438], ["O", 0.0079, 0.8824, 0.6743], ["O", 0.6873, 0.18, 0.8338], ["Zr", 0.1867, 0.3311, 0.7569], ["Dy", 0.3977, 0.4753, 0.9174], ["O", 0.8437, 0.4188, 0.5939], ["O", 0.4905, 0.4678, 0.688], ["O", 0.3449, 0.7282, 0.6834], ["O", 0.5651, 0.7163, 0.7181], ["Zr", 0.0993, 0.806, 0.8931], ["O", 0.564, 0.2394, 0.5975], ["O", 0.5266, 0.9643, 0.6821], ["O", 0.8494, 0.3248, 0.8024], ["O", 0.2674, 0.4427, 0.7916], ["Dy", 0.7435, 0.7588, 0.8174], ["Dy", 0.628, 0.3711, 0.7067], ["O", 0.9468, 0.7059, 0.6009], ["Dy", 0.3618, 0.9291, 0.6938], ["O", 0.357, 0.8643, 0.7512], ["Dy", 0.2409, 0.876, 0.7992], ["O", 0.5404, 0.1096, 0.7813], ["O", 0.6768, 0.386, 0.647], ["O", 0.5886, 0.8525, 0.8085], ["O", 0.2397, 0.5008, 0.7088], ["O", 0.5102, 0.6789, 0.9661], ["O", 0.6843, 0.5531, 0.5821], ["O", 0.5534, 0.9719, 0.6022], ["O", 0.6758, 0.3538, 0.5367], ["Dy", 0.2738, 0.6205, 0.8201], ["O", 0.3487, 0.9824, 0.8343], ["O", 0.8683, 0.6027, 0.6795], ["Dy", 0.9522, 0.1257, 0.5671], ["O", 0.1272, 0.9012, 0.8477], ["Dy", 0.7613, 0.5268, 0.6358], ["Dy", 0.5402, 0.9995, 0.9377], ["Dy", 0.5054, 0.2993, 0.5423], ["O", 0.2322, 0.242, 0.8019], ["Zr", 0.1232, 0.9413, 0.5411], ["O", 0.6392, 0.3798, 0.8395], ["O", 0.1002, 0.4468, 0.9593], ["O", 0.2836, 0.0672, 0.9551], ["O", 0.0284, 0.0419, 0.5156], ["O", 0.2678, 0.6855, 0.5657], ["O", 0.6873, 0.8179, 0.5799], ["Dy", 0.9861, 0.031, 0.9296], ["O", 0.4918, 0.9482, 0.5295], ["O", 0.3403, 0.2226, 0.5413], ["O", 0.0733, 0.248, 0.5725], ["O", 0.4929, 0.7327, 0.8915], ["O", 0.1473, 0.6693, 0.8641], ["O", 0.1829, 0.0407, 0.7873], ["Dy", 0.21, 0.4629, 0.6468], ["O", 0.364, 0.7634, 0.8231], ["O", 0.7361, 0.0318, 0.7536], ["Dy", 0.2822, 0.1746, 0.6862], ["O", 0.1189, 0.9342, 0.9314], ["O", 0.4779, 0.1612, 0.9418], ["O", 0.666, 0.8946, 0.948], ["Dy", 0.5278, 0.1104, 0.6348], ["O", 0.3167, 0.3065, 0.7271], ["O", 0.5787, 0.5154, 0.8949], ["Dy", 0.2219, 0.6601, 0.7211], ["O", 0.7616, 0.5337, 0.9349], ["O", 0.478, 0.7417, 0.6171], ["O", 0.815, 0.767, 0.7558], ["O", 0.7903, 0.926, 0.8363], ["O", 0.2515, 0.8071, 0.9083], ["O", 0.3077, 0.6111, 0.9346], ["O", 0.1597, 0.4887, 0.5845], ["O", 0.8248, 0.2103, 0.5459], ["O", 0.058, 0.4103, 0.7653], ["Dy", 0.6591, 0.0165, 0.8133], ["O", 0.7267, 0.4984, 0.7269], ["Dy", 0.5391, 0.5154, 0.8295], ["O", 0.8456, 0.8738, 0.508], ["O", 0.6771, 0.2463, 0.7467], ["O", 0.9236, 0.0841, 0.7063], ["O", 0.8903, 0.1898, 0.6254], ["O", 0.382, 0.0833, 0.7262], ["Dy", 0.7267, 0.6652, 0.7143], ["Dy", 0.778, 0.4951, 0.5377], ["Dy", 0.8483, 0.9202, 0.7288], ["Dy", 0.5897, 0.0939, 0.7191], ["Dy", 0.3701, 0.9576, 0.5761], ["O", 0.2948, 0.3149, 0.6389], ["Dy", 0.149, 0.5577, 0.9127], ["O", 0.0184, 0.9662, 0.5897], ["O", 0.6598, 0.1057, 0.9772], ["O", 0.2043, 0.9955, 0.6976], ["O", 0.1554, 0.6764, 0.64], ["Dy", 0.3615, 0.1108, 0.7886], ["O", 0.025, 0.2876, 0.8554], ["O", 0.7634, 0.8883, 0.6745], ["Zr", 0.7182, 0.4228, 0.8918], ["O", 0.6533, 0.2976, 0.9216], ["O", 0.4526, 0.4135, 0.5811], ["O", 0.0493, 0.6417, 0.7182], ["O", 0.0027, 0.4971, 0.8836], ["O", 0.7116, 0.6456, 0.5145], ["Dy", 0.7825, 0.2111, 0.9467], ["O", 0.6528, 0.6175, 0.8026], ["Dy", 0.1205, 0.1513, 0.836], ["O", 0.9627, 0.5122, 0.5364], ["Dy", 0.6174, 0.8472, 0.6421], ["Dy", 0.5979, 0.6781, 0.5631], ["O", 0.8075, 0.506, 0.8534], ["O", 0.611, 0.1269, 0.5139], ["O", 0.4697, 0.603, 0.5308], ["O", 0.3884, 0.4076, 0.5047], ["O", 0.049, 0.3985, 0.6523], ["Dy", 0.0799, 0.0383, 0.7368], ["O", 0.8705, 0.3462, 0.978], ["O", 0.4149, 0.9143, 0.914], ["O", 0.3385, 0.3726, 0.968], ["Dy", 0.4675, 0.8725, 0.8541], ["Dy", 0.3131, 0.3486, 0.8436], ["O", 0.995, 0.1956, 0.9519], ["Dy", 0.8463, 0.1976, 0.7508], ["O", 0.2674, 0.8807, 0.5293], ["O", 0.945, 0.1139, 0.7961], ["Dy", 0.3872, 0.4563, 0.7409], ["Dy", 0.9536, 0.4819, 0.718], ["O", 0.6585, 0.6586, 0.654], ["O", 0.8814, 0.9099, 0.9674], ["O", 0.8417, 0.3153, 0.8971], ["Dy", 0.2625, 0.9856, 0.8988], ["O", 0.8196, 0.0801, 0.9113], ["Dy", 0.9758, 0.4254, 0.8216], ["Dy", 0.5466, 0.2131, 0.8841], ["O", 0.3494, 0.5628, 0.6269], ["O", 0.8089, 0.9995, 0.5856], ["Dy", 0.9898, 0.712, 0.7743]]}, "structure_after_r2scan": {"lattice_angstrom": [[13.113, 0.0, 0.0], [0.0, 13.113, 0.0], [0.0, 0.0, 34.175]], "sites_fractional": [["In", 0.9453, 0.968, 0.4699], ["In", 0.2946, 0.2852, 0.4863], ["In", 0.0324, 0.5333, 0.4813], ["In", 0.2469, 0.745, 0.5021], ["In", 0.5112, 0.0342, 0.4789], ["In", 0.7283, 0.235, 0.4972], ["In", 0.484, 0.5224, 0.4767], ["In", 0.7673, 0.7568, 0.4766], ["Sb", 0.131, 0.3728, 0.4395], ["Sb", 0.3723, 0.1366, 0.4314], ["Sb", 0.1207, 0.8667, 0.4377], ["Sb", 0.358, 0.6517, 0.4338], ["Sb", 0.6267, 0.3827, 0.4386], ["Sb", 0.8515, 0.1362, 0.4338], ["Sb", 0.6249, 0.8812, 0.4343], ["Sb", 0.8867, 0.6259, 0.4297], ["In", 0.9994, 0.2481, 0.3876], ["In", 0.2413, 0.9948, 0.3871], ["In", 0.0071, 0.7551, 0.3829], ["In", 0.2493, 0.5022, 0.3872], ["In", 0.5072, 0.2586, 0.3853], ["In", 0.7473, 0.9999, 0.3836], ["In", 0.5013, 0.7547, 0.3853], ["In", 0.7498, 0.4991, 0.3856], ["Sb", 0.125, 0.125, 0.3357], ["Sb", 0.375, 0.375, 0.3357], ["Sb", 0.125, 0.625, 0.3357], ["Sb", 0.375, 0.875, 0.3357], ["Sb", 0.625, 0.125, 0.3357], ["Sb", 0.875, 0.375, 0.3357], ["Sb", 0.625, 0.625, 0.3357], ["Sb", 0.875, 0.875, 0.3357], ["In", 0.0, 0.0, 0.2878], ["In", 0.25, 0.25, 0.2878], ["In", 0.0, 0.5, 0.2878], ["In", 0.25, 0.75, 0.2878], ["In", 0.5, 0.0, 0.2878], ["In", 0.75, 0.25, 0.2878], ["In", 0.5, 0.5, 0.2878], ["In", 0.75, 0.75, 0.2878], ["Sb", 0.125, 0.375, 0.2398], ["Sb", 0.375, 0.125, 0.2398], ["Sb", 0.125, 0.875, 0.2398], ["Sb", 0.375, 0.625, 0.2398], ["Sb", 0.625, 0.375, 0.2398], ["Sb", 0.875, 0.125, 0.2398], ["Sb", 0.625, 0.875, 0.2398], ["Sb", 0.875, 0.625, 0.2398], ["In", 0.0, 0.25, 0.1919], ["In", 0.25, 0.0, 0.1919], ["In", 0.0, 0.75, 0.1919], ["In", 0.25, 0.5, 0.1919], ["In", 0.5, 0.25, 0.1919], ["In", 0.75, 0.0, 0.1919], ["In", 0.5, 0.75, 0.1919], ["In", 0.75, 0.5, 0.1919], ["Sb", 0.125, 0.125, 0.1439], ["Sb", 0.375, 0.375, 0.1439], ["Sb", 0.125, 0.625, 0.1439], ["Sb", 0.375, 0.875, 0.1439], ["Sb", 0.625, 0.125, 0.1439], ["Sb", 0.875, 0.375, 0.1439], ["Sb", 0.625, 0.625, 0.1439], ["Sb", 0.875, 0.875, 0.1439], ["In", 0.0037, 0.9969, 0.0937], ["In", 0.2639, 0.2359, 0.0968], ["In", 0.9979, 0.5053, 0.0944], ["In", 0.2462, 0.7469, 0.0937], ["In", 0.5057, 0.9966, 0.0975], ["In", 0.7479, 0.2507, 0.0932], ["In", 0.4995, 0.4962, 0.0931], ["In", 0.7591, 0.7397, 0.0949], ["Sb", 0.1183, 0.3544, 0.0547], ["Sb", 0.3926, 0.1172, 0.0452], ["Sb", 0.1224, 0.8712, 0.0401], ["Sb", 0.3455, 0.5944, 0.0478], ["Sb", 0.6335, 0.3773, 0.0379], ["Sb", 0.8605, 0.1062, 0.0469], ["Sb", 0.6268, 0.8652, 0.0509], ["Sb", 0.8876, 0.6339, 0.0373], ["In", 0.9775, 0.2541, 0.0068], ["In", 0.2842, 0.9672, 0.9992], ["In", 0.9804, 0.7871, 0.981], ["In", 0.227, 0.4464, 0.9953], ["In", 0.5492, 0.2075, 0.9949], ["In", 0.7476, 0.9671, 0.9937], ["In", 0.4756, 0.7418, 0.0176], ["In", 0.7922, 0.4804, 0.9906], ["Dy", 0.2313, 0.2, 0.5908], ["Dy", 0.7414, 0.2834, 0.5989], ["O", 0.3933, 0.5148, 0.8484], ["O", 0.5166, 0.2364, 0.6818], ["O", 0.1278, 0.211, 0.7217], ["O", 0.2127, 0.0351, 0.5759], ["O", 0.952, 0.8816, 0.8882], ["Dy", 0.8246, 0.0478, 0.6466], ["Zr", 0.5928, 0.2624, 0.7952], ["O", 0.1712, 0.7205, 0.7783], ["Dy", 0.964, 0.9498, 0.8264], ["Dy", 0.6573, 0.9727, 0.553], ["O", 0.5421, 0.4063, 0.7705], ["O", 0.996, 0.8962, 0.7644], ["O", 0.1375, 0.1448, 0.6434], ["Zr", 0.3018, 0.722, 0.6221], ["O", 0.4543, 0.2445, 0.8224], ["Dy", 0.7895, 0.905, 0.8994], ["Dy", 0.6258, 0.6651, 0.9184], ["O", 0.4232, 0.3184, 0.8931], ["Dy", 0.0076, 0.241, 0.6696], ["O", 0.0185, 0.7027, 0.9293], ["O", 0.2404, 0.4307, 0.8892], ["Dy", 0.0883, 0.6499, 0.568], ["O", 0.0004, 0.0804, 0.8667], ["O", 0.1454, 0.6217, 0.5059], ["Dy", 0.4712, 0.759, 0.7654], ["Dy", 0.9961, 0.7234, 0.6611], ["Dy", 0.3421, 0.5253, 0.5585], ["O", 0.75, 0.7384, 0.8831], ["O", 0.2895, 0.8803, 0.6255], ["O", 0.9154, 0.7213, 0.8293], ["O", 0.3743, 0.8371, 0.9844], ["O", 0.2427, 0.1601, 0.8805], ["Dy", 0.7588, 0.4746, 0.787], ["Dy", 0.0054, 0.3516, 0.9156], ["O", 0.3728, 0.62, 0.7604], ["Dy", 0.896, 0.852, 0.5705], ["Dy", 0.0138, 0.3997, 0.5843], ["Dy", 0.8732, 0.195, 0.8474], ["Zr", 0.3819, 0.7544, 0.9309], ["Dy", 0.4669, 0.3574, 0.637], ["O", 0.5769, 0.0257, 0.874], ["O", 0.9044, 0.3212, 0.7109], ["Dy", 0.4942, 0.6368, 0.6667], ["O", 0.361, 0.0983, 0.6275], ["O", 0.6881, 0.1217, 0.6596], ["O", 0.9047, 0.5463, 0.7736], ["Dy", 0.895, 0.6329, 0.8827], ["Dy", 0.3244, 0.2266, 0.9328], ["Dy", 0.1376, 0.9752, 0.6378], ["O", 0.0592, 0.8086, 0.542], ["O", 0.0158, 0.8863, 0.6726], ["O", 0.6908, 0.1797, 0.8317], ["Zr", 0.189, 0.3327, 0.7554], ["Dy", 0.4, 0.4782, 0.9144], ["O", 0.8427, 0.4221, 0.5937], ["O", 0.4909, 0.4703, 0.6861], ["O", 0.3471, 0.7303, 0.681], ["O", 0.5654, 0.7179, 0.7165], ["Zr", 0.1017, 0.8071, 0.8903], ["O", 0.5631, 0.2418, 0.5959], ["O", 0.5301, 0.9652, 0.6804], ["O", 0.852, 0.3245, 0.8], ["O", 0.2712, 0.4445, 0.7892], ["Dy", 0.7461, 0.7592, 0.8151], ["Dy", 0.6262, 0.3715, 0.7052], ["O", 0.9485, 0.7109, 0.5999], ["Dy", 0.3648, 0.9319, 0.6912], ["O", 0.3563, 0.8655, 0.7484], ["Dy", 0.2426, 0.8777, 0.7973], ["O", 0.5415, 0.1101, 0.7799], ["O", 0.6713, 0.3884, 0.6448], ["O", 0.5901, 0.8529, 0.8063], ["O", 0.2434, 0.5043, 0.7063], ["O", 0.5116, 0.6805, 0.9635], ["O", 0.6866, 0.56, 0.5824], ["O", 0.5572, 0.9746, 0.6013], ["O", 0.6759, 0.3581, 0.5364], ["Dy", 0.2766, 0.6222, 0.8184], ["O", 0.3504, 0.9829, 0.8323], ["O", 0.87, 0.6071, 0.6787], ["Dy", 0.9526, 0.1301, 0.5658], ["O", 0.1265, 0.9011, 0.8445], ["Dy", 0.7607, 0.5284, 0.6365], ["Dy", 0.5441, 0.0009, 0.9347], ["Dy", 0.5052, 0.3029, 0.5412], ["O", 0.2362, 0.2432, 0.8002], ["Zr", 0.1225, 0.946, 0.5408], ["O", 0.6427, 0.3793, 0.8376], ["O", 0.1031, 0.4461, 0.9562], ["O", 0.2895, 0.0677, 0.9531], ["O", 0.0284, 0.0444, 0.5139], ["O", 0.2675, 0.6893, 0.5638], ["O", 0.6922, 0.8223, 0.5778], ["Dy", 0.9872, 0.0312, 0.9268], ["O", 0.4929, 0.9522, 0.529], ["O", 0.3414, 0.2246, 0.5399], ["O", 0.0745, 0.2514, 0.5707], ["O", 0.4944, 0.7334, 0.8892], ["O", 0.1486, 0.6705, 0.8618], ["O", 0.1852, 0.0429, 0.7849], ["Dy", 0.2133, 0.4632, 0.645], ["O", 0.3656, 0.7656, 0.8206], ["O", 0.7348, 0.0337, 0.7511], ["Dy", 0.2839, 0.1756, 0.685], ["O", 0.1212, 0.9351, 0.9285], ["O", 0.4838, 0.1627, 0.9392], ["O", 0.6695, 0.8962, 0.9452], ["Dy", 0.5296, 0.1134, 0.6336], ["O", 0.3176, 0.3099, 0.7247], ["O", 0.583, 0.5178, 0.8918], ["Dy", 0.226, 0.6626, 0.7201], ["O", 0.7656, 0.5363, 0.9321], ["O", 0.483, 0.7431, 0.615], ["O", 0.8175, 0.7704, 0.7537], ["O", 0.7928, 0.926, 0.8333], ["O", 0.2549, 0.809, 0.9048], ["O", 0.309, 0.6131, 0.9323], ["O", 0.1598, 0.4902, 0.5828], ["O", 0.8266, 0.216, 0.5439], ["O", 0.0617, 0.4142, 0.7641], ["Dy", 0.6605, 0.0167, 0.8113], ["O", 0.7271, 0.4978, 0.7237], ["Dy", 0.5448, 0.5153, 0.8271], ["O", 0.8479, 0.8747, 0.5068], ["O", 0.6778, 0.2476, 0.745], ["O", 0.9251, 0.0883, 0.7039], ["O", 0.8917, 0.196, 0.6235], ["O", 0.388, 0.0845, 0.7242], ["Dy", 0.7273, 0.6645, 0.7144], ["Dy", 0.7786, 0.4985, 0.5385], ["Dy", 0.8478, 0.9242, 0.7274], ["Dy", 0.5875, 0.096, 0.7177], ["Dy", 0.3701, 0.9635, 0.5754], ["O", 0.2968, 0.3162, 0.6368], ["Dy", 0.1511, 0.5596, 0.9106], ["O", 0.0185, 0.9698, 0.5885], ["O", 0.6661, 0.1079, 0.9741], ["O", 0.2092, 0.0032, 0.6956], ["O", 0.1543, 0.68, 0.6368], ["Dy", 0.3638, 0.1118, 0.7872], ["O", 0.0276, 0.2878, 0.8526], ["O", 0.7691, 0.8945, 0.6718], ["Zr", 0.7231, 0.4247, 0.8895], ["O", 0.659, 0.2996, 0.9193], ["O", 0.4532, 0.4171, 0.5795], ["O", 0.0532, 0.6437, 0.7162], ["O", 0.0055, 0.4981, 0.8813], ["O", 0.7117, 0.6466, 0.5134], ["Dy", 0.7888, 0.2125, 0.9439], ["O", 0.6577, 0.6172, 0.7989], ["Dy", 0.1255, 0.1518, 0.8346], ["O", 0.9623, 0.516, 0.5364], ["Dy", 0.6218, 0.8499, 0.6411], ["Dy", 0.5983, 0.6824, 0.5623], ["O", 0.8121, 0.5066, 0.8504], ["O", 0.6122, 0.1302, 0.5121], ["O", 0.4716, 0.6053, 0.5294], ["O", 0.3876, 0.41, 0.503], ["O", 0.0523, 0.4, 0.6503], ["Dy", 0.0816, 0.0397, 0.7345], ["O", 0.8744, 0.35, 0.9747], ["O", 0.4182, 0.9152, 0.9121], ["O", 0.3395, 0.3749, 0.9643], ["Dy", 0.4693, 0.8731, 0.8521], ["Dy", 0.3181, 0.3509, 0.8412], ["O", 0.9895, 0.1958, 0.9491], ["Dy", 0.8469, 0.1994, 0.7488], ["O", 0.2671, 0.8882, 0.5276], ["O", 0.9439, 0.1132, 0.7933], ["Dy", 0.3888, 0.4591, 0.7393], ["Dy", 0.9586, 0.4861, 0.7164], ["O", 0.6614, 0.663, 0.6538], ["O", 0.8842, 0.9114, 0.9638], ["O", 0.8455, 0.3171, 0.894], ["Dy", 0.2658, 0.9857, 0.8977], ["O", 0.8219, 0.081, 0.9078], ["Dy", 0.9762, 0.4272, 0.8198], ["Dy", 0.552, 0.2161, 0.8821], ["O", 0.349, 0.5661, 0.6243], ["O", 0.811, 0.0066, 0.5837], ["Dy", 0.993, 0.7168, 0.772]]}, "definitions": "The barrier for holes is the channel's valence edge less the insulator's, and that for electrons is the insulator's conduction edge less the channel's. By our own rule, the glass's valence edge passes over one filled level for every 20 anions, which in oxides usually puts it 0.2 to 0.7 eV under the highest, and with nitrogen can put it further. Its conduction edge passes over up to as many empty levels that are spread over fewer than ten atoms.", "notes_on_the_results": {"caveats": ["The channel has next to no gap in this calculation, and any that the real one has would lower the barrier for electrons."]}, "run_times": ["r²SCAN and HSE06 on the channel's crystal in our DFT code (8 atoms): 59 s on 16 vCPUs (AMD EPYC).", "melt, quench and vibrations of the glass with PET-MAD, 6 runs (97 atoms): 783 to 2,592 s each on 4 vCPUs (AMD EPYC, Intel Xeon).", "r²SCAN relaxation of the glass in our DFT code, 6 runs (97 atoms): 137 to 662 s each on 16 vCPUs (AMD EPYC, Intel Xeon).", "levels of the glass in our DFT code, once with HSE06 and twice with dielectric-dependent PBE0, 6 runs (97 atoms): 318 to 1,573 s each on 16 vCPUs (Intel Xeon).", "melt and quench of the insulator on the channel with PET-MAD, 10 runs (271 atoms): 553 to 1,499 s each on 16 vCPUs (AMD EPYC, Intel Xeon).", "r²SCAN relaxation of the stack in our DFT code, 10 runs (271 atoms): 380 to 994 s each on 16 vCPUs (Intel Xeon)."]}